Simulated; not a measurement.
{"formula": "Ba2V4Te3O18", "space_group": "C2/c", "property": "relaxed structure and ground state", "method": {"name": "PBE", "program": "VASP 6.6.1", "in_general": "The crystal is relaxed with density functional theory in VASP, a plane-wave PAW code, using PBE, a GGA functional, with spin. DFT starts from a learned potential's guess (PET-MAD or PET-OMat) where that lies near the starting structure, and from the starting structure too where the guess goes far. A few collinear magnetic orders are tried wherever a moment survives, and the relaxation keeps the starting symmetry unless such an order lowers it. All this is at 0 K, for perfectly ordered crystals, without zero-point energy, spin–orbit coupling, a Hubbard U or long-range dispersion forces. VASP gives the energies, forces and stresses, and our own optimiser moves the atoms and the cell, with the stress corrected for the finite cutoff."}, "values": {"volume_Å3_per_atom": 16.27, "density_g_per_cm3": 4.34, "formation_energy_eV_per_atom": -2.103, "band_gap_eV": 2.78, "least_direct_gap_eV": 2.85, "magnetic_order": "none"}, "structure": {"cell": {"a": 20.656, "b": 5.812, "c": 14.844, "beta": 99.47}, "sites": [["Ba", "8f", 0.1652, 0.0856, 0.2956], ["V", "8f", 0.0195, 0.1536, 0.1081], ["V", "8f", 0.2276, 0.0468, 0.0929], ["Te", "4e", 0, 0.6726, 0.25], ["Te", "8f", 0.1152, 0.3922, 0.9646], ["O", "8f", 0.0398, 0.1765, 0.9966], ["O", "8f", 0.041, 0.1062, 0.6811], ["O", "8f", 0.0556, 0.2615, 0.3882], ["O", "8f", 0.072, 0.3379, 0.1664], ["O", "8f", 0.0904, 0.2825, 0.8422], ["O", "8f", 0.1756, 0.1274, 0.985], ["O", "8f", 0.1929, 0.1572, 0.6452], ["O", "8f", 0.1936, 0.4365, 0.42], ["O", "8f", 0.2333, 0.273, 0.1627]], "relaxed_in": "PBE", "starting_structure": "a measured one from the Crystallography Open Database", "before_relaxation": {"space_group": "C2/c", "cell": {"a": 19.81, "b": 5.619, "c": 14.817, "beta": 98.87}, "sites": [["Ba", "8f", 0.164, 0.0646, 0.2953], ["V", "8f", 0.0176, 0.0934, 0.1012], ["V", "8f", 0.2258, 0.0166, 0.0868], ["Te", "4e", 0, 0.6253, 0.25], ["Te", "8f", 0.1101, 0.3997, 0.9691], ["O", "8f", 0.0253, 0.1855, 0.9816], ["O", "8f", 0.0456, 0.155, 0.6861], ["O", "8f", 0.0528, 0.2106, 0.3734], ["O", "8f", 0.0802, 0.2718, 0.1486], ["O", "8f", 0.0906, 0.3262, 0.8438], ["O", "8f", 0.1667, 0.1241, 0.9864], ["O", "8f", 0.1944, 0.2002, 0.6409], ["O", "8f", 0.1944, 0.4144, 0.4371], ["O", "8f", 0.237, 0.2387, 0.1606]]}}, "measured": ["Measured at an unlisted temperature: a = 19.810 Å, b = 5.619 Å, c = 14.817 Å and β = 98.87° (Liang et al., Journal of Solid State Chemistry, 2017; COD 1560485). The relaxed volume is 7.9% larger. In the measured cell, the relaxed fractional coordinates put the farthest atom 0.50 Å from its measured place."], "notes_on_the_results": {"notes": ["Relaxed Ba₂V₄Te₃O₁₈: space group C2/c, 54 atoms in the primitive cell, 16.27 Å³ per atom, 4.34 g/cm³", "Neighbours: Ba has 10 O at 2.75 to 3.28 Å. V1 and V2 have 4 O at 1.65 to 1.87 Å [VO₄, with angles of 98 to 122°]. Te1 and Te2 have 4 O at 1.91 to 2.14 Å. O1 has 1 V at 1.78 Å and 1 Te at 2.11 Å (V–O–Te 123°). O2, O6 and O8 have 1 V at 1.79 to 1.87 Å, 1 Te at 1.92 to 2.10 Å (V–O–Te 127 to 140°) and 1 Ba at 2.75 to 3.05 Å. O3 and O4 have 1 V at 1.66 to 1.68 Å and 1 Ba at 2.88 to 3.01 Å. O5 has 2 Te at 1.91 and 2.14 Å (129° apart) and 1 Ba at 2.79 Å. O7 has 1 V at 1.65 Å and 2 Ba at 2.78 and 3.28 Å. O9 has 1 V at 1.67 Å and 2 Ba at 2.77 and 2.82 Å. The shortest Ba–V distance is 3.47 Å and V–V 3.65 Å.", "DFT ends in this structure both from the starting structure and from a learned potential's guess.", "Formation energy: −2.103 eV per atom, from bcc Ba (space group Im-3m), bcc V (space group Im-3m), trigonal Te (space group P3_121) and O₂ molecules.", "Magnetism: no moments survive from a start with parallel spins.", "Band gap (PBE): 2.78 eV, indirect, from the zone-boundary point k = (0.5, 0.5, −0.5) to a point near k = (0, 0.15, 0). The least direct gap is 2.85 eV, at a point near k = (0.44, 0.22, 0). Here k is in the reciprocal axes of the conventional cell."]}, "run_times": {"this_calculation": ["The learned potential PET-OMat, first guess at the structure, which DFT may not use (54 atoms): 11 s on 4 vCPUs (Intel Xeon).", "VASP, PBE single point, 3 runs (54 atoms): from 8.3 min (10 k-points, spin-polarised, light settings) to 24 min (24 k-points) on 32 vCPUs (Intel Xeon), summing to 41 min.", "The learned potential PET-OMat, finite-difference Hessian to precondition DFT's relaxation, 3 runs (54 atoms): 15 to 19 s each on 4 vCPUs (Intel Xeon), summing to 49 s.", "VASP, PBE relaxation, 3 runs (54 atoms): from 32 min (9 k-points, 11 steps) to 88 min (10 k-points, 18 steps) on 32 vCPUs, summing to 2.7 h.", "VASP, PBE single point with band energies (54 atoms, 15 k-points, bands at 143 k-points): 1.9 h on 32 vCPUs (Intel Xeon).", "Together these used 170 vCPU-hours."]}}